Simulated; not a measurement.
{"formula": "C3H10N2O2", "space_group": "Pna2_1", "property": "spin–orbit splittings at the band edges", "method": {"name": "r²SCAN with spin–orbit coupling", "program": "dft", "known_error": "In our tests on 11 semiconductors with no atom heavier than tellurium, r²SCAN's split-off energies were typically 5% under the measured ones (in Carrier and Wei, arXiv:cond-mat/0403409), while its gaps are usually too narrow, and its spin splittings have had only one test against measurement (Sakano et al., arXiv:1205.3005)."}, "notes": ["The bands, and so the gap, were made self-consistent with spin–orbit coupling, with no atom moved.", "Coordinates of k are in the reciprocal axes of the conventional cell.", "The remaining notes are on the crystal's structure and ground state.", "In a crystal of molecules, the gap in r²SCAN+rVV10 was typically 35 to 45% narrower than by G₀W₀ in our tests."], "structure": {"cell": {"a": 9.313, "b": 6.766, "c": 9.104}, "sites": [["C", "4a", 0.026, 0.1308, 0], ["C", "4a", 0.1863, 0.6941, 0.1112], ["C", "4a", 0.2397, 0.2245, 0.3522], ["H", "4a", 0.0115, -0.0069, 0.9403], ["H", "4a", 0.0625, 0.6948, 0.3348], ["H", "4a", 0.0644, 0.8482, 0.5744], ["H", "4a", 0.0493, 0.4293, 0.9527], ["H", "4a", 0.1196, 0.2768, 0.8238], ["H", "4a", 0.1253, 0.1222, 0.0626], ["H", "4a", 0.1202, 0.3004, 0.5428], ["H", "4a", 0.1488, 0.7556, 0.8228], ["H", "4a", 0.1713, 0.3273, 0.2918], ["H", "4a", 0.2156, 0.073, 0.3171], ["O", "4a", 0.068, 0.617, 0.0716], ["O", "4a", 0.2194, 0.7212, 0.246], ["N", "4a", 0.0333, 0.2973, 0.8955], ["N", "4a", 0.2185, 0.255, 0.5077]], "relaxed_in": "r²SCAN+rVV10", "starting_structure": "a measured one from the Crystallography Open Database"}, "values": {"r²SCAN_gap_without_the_coupling_eV": 5.31, "r²SCAN_gap_with_the_coupling_eV": 5.31, "valence_top_at": "Γ", "conduction_bottom_at": "near k = (0, 0, 0.17)", "valence_spin_splitting_meV": 0, "valence_spin_splitting_coefficient_α_eV_Å": "under 0.05", "conduction_spin_splitting_meV": 0}, "ground_state": {"method": "r²SCAN+rVV10", "program": "dft", "energy_above_hull_meV_per_atom": 73, "magnetic_order": "none"}, "notes_on_the_results": {"notes": ["Without the coupling, neither edge is a threefold level that lies clear of the other bands, so no split-off energy is given.", "Spins at the valence edge: the band's two branches lie within 1 meV of each other. Near Γ they have no splitting that is linear in k, or one with a coefficient under 0.05 eV Å. The fit gives about 0.017, which is too small to be resolved here.", "Spins at the conduction edge: the band's two branches lie within 1 meV of each other. The edge lies 0.115 Å⁻¹ from Γ, where time reversal makes them meet, and 3.0 meV lower than the band there. That is more than the splitting, so the edge has been moved by something else, and no linear coefficient describes it."]}, "run_times": {"this_property": ["r²SCAN single point (68 atoms, 16 k-points): 18 s on 4 vCPUs (AMD EPYC).", "r²SCAN single point (68 atoms, 72 k-points): 20 s on 16 vCPUs (AMD EPYC).", "r²SCAN single point with band energies, 2 runs (68 atoms, 16 k-points): 12 s (bands at 12 k-points) and 19 s (bands at 39 k-points) on 16 vCPUs (AMD EPYC).", "r²SCAN+SOC single point with band energies (68 atoms, 16 k-points, with a search for the band edges over many further k-points): 2.4 min on 16 vCPUs (AMD EPYC).", "Together these used 54 vCPU-minutes."]}}